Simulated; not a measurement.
{"formula": "Na4Ti5O12", "space_group": "C2/m", "property": "Seebeck coefficient against doping and temperature", "of": {"carriers": "electrons"}, "method": {"name": "Boltzmann equation at a constant relaxation time, on HSE06's bands with spin–orbit coupling, as our own script fitted them to its levels and r²SCAN's", "program": "The DFT code and BoltzTraP2 26.3.1", "known_error": "In our only tests with gaps over 1 eV in r²SCAN, on three oxides and TiCoSb, whose gaps reach 2.2 eV, it fell short of all 14 measured coefficients, typically by a third. Our checks add no k-points between the lines that a note describes, so a value can occasionally be off by several times what they show, above all where many bands cross near an edge, as in a supercell."}, "notes": ["Each mass is that of one parabolic band with as many electrons and the same conductivity or Seebeck coefficient.", "While one sign of carrier conducts, the coefficient depends on how the relaxation time changes with energy, and not on its length. The second set of values has scattering in proportion to the density of states, which in doped crystals missed measurements by more, nearly always falling short, and sometimes had the wrong sign.", "Doping only moves the Fermi level in the static crystal's bands, which is crude at 10²¹ per cm³. Phonon drag and polarons are left out, and whether the crystal can be so doped or so heated isn't calculated.", "The remaining notes are on the crystal's structure and ground state.", "In a wide-gap oxide of Ti, V, Nb, Ta, Mo or W, the gap in r²SCAN is typically 0 to 15% below the measured edge of absorption, by our tests."], "caution": "Some of these results are doubtful; see the notes after them.", "values": {"net_doping_per_cm3": [1e+18, 1e+19, 1e+20, 1e+21], "seebeck_coefficient_microvolt_per_K": {"300 K": [-723, -524, -327, -130], "600 K": [-780, -582, -384, -186], "900 K": [-820, -622, -423, -227]}, "seebeck_coefficient_with_scattering_by_density_of_states_microvolt_per_K": {"300 K": [-688, -490, -300, -131], "600 K": [-757, -558, -360, -160], "900 K": [-785, -586, -388, -187]}, "seebeck_coefficient_by_axis_microvolt_per_K": {"best conducting": {"300 K": [-732, -534, -336, -134], "600 K": [-784, -585, -387, -187], "900 K": [-820, -622, -424, -226]}, "second": {"300 K": [-654, -456, -259, -60], "600 K": [-710, -512, -314, -122], "900 K": [-819, -621, -432, -283]}, "third": {"300 K": [-649, -451, -258, -86], "600 K": [-784, -586, -391, -218], "900 K": [-810, -611, -406, -174]}}, "conductivity_over_relaxation_time_1e18_per_ohm_m_s": {"300 K": [0.0076, 0.076, 0.76, 7.8], "600 K": [0.0071, 0.071, 0.71, 6.9], "900 K": [0.0061, 0.061, 0.6, 5.7]}, "conductivity_over_relaxation_time_by_axis_1e18_per_ohm_m_s": {"best conducting": {"300 K": [0.02, 0.2, 2.0, 22], "600 K": [0.02, 0.2, 2.0, 19], "900 K": [0.017, 0.17, 1.7, 16]}, "second": {"300 K": [0.0019, 0.019, 0.18, 1.2], "600 K": [0.001, 0.01, 0.098, 0.73], "900 K": [0.00066, 0.0066, 0.066, 0.63]}, "third": {"300 K": [0.00092, 0.0091, 0.085, 0.54], "600 K": [0.00062, 0.0062, 0.061, 0.54], "900 K": [0.00058, 0.0057, 0.057, 0.48]}}, "fermi_level_above_the_conduction_band_bottom_eV": {"300 K": [-0.15, -0.09, -0.03, 0.06], "600 K": [-0.35, -0.23, -0.11, 0.03], "900 K": [-0.58, -0.4, -0.22, -0.02]}, "conductivity_mass_in_electron_masses": {"300 K": [3.7, 3.7, 3.7, 3.6], "600 K": [3.9, 3.9, 4.0, 4.1], "900 K": [4.7, 4.7, 4.7, 4.9]}, "seebeck_mass_in_electron_masses": {"300 K": [5.9, 5.9, 5.9, 5.0], "600 K": [4.6, 4.6, 4.6, 4.2], "900 K": [4.2, 4.2, 4.2, 4.0]}, "highest_power_factor_over_relaxation_time_1e10_W_per_m_K2_s": {"300 K": 14, "600 K": 24, "900 K": 30}, "doping_at_that_power_factor_per_cm3": {"300 K": 6e+20, "600 K": 1e+21, "900 K": 1e+21}, "seebeck_coefficient_at_that_power_factor_microvolt_per_K": {"300 K": -169, "600 K": -186, "900 K": -227}, "gap_of_these_bands_eV": 4.57}, "structure": {"cell": {"a": 26.535, "b": 2.957, "c": 6.245, "beta": 94.55}, "sites": [["Na", "4i", 0.0803, 0, 0.3849], ["Na", "4i", 0.1919, 0, 0.6006], ["Ti", "2a", 0, 0, 0], ["Ti", "4i", 0.2074, 0, 0.1077], ["Ti", "4i", 0.4034, 0, 0.1467], ["O", "4i", 0.0486, 0, 0.7784], ["O", "4i", 0.1351, 0, 0.0127], ["O", "4i", 0.282, 0, 0.1106], ["O", "4i", 0.2932, 0, 0.7004], ["O", "4i", 0.3768, 0, 0.3882], ["O", "4i", 0.4592, 0, 0.8703]], "relaxed_in": "r²SCAN", "starting_structure": "a calculated one from the Open Quantum Materials Database"}, "ground_state": {"method": "r²SCAN", "program": "dft", "energy_above_hull_meV_per_atom": 19, "magnetic_order": "none"}, "notes_on_the_results": {"notes": ["The bands are r²SCAN's, corrected by a fit to HSE06's own levels at 43 k-points. Near the edges the fit misses a point that is left out of it by about 7 meV, on average.", "The bands have a gap of 4.57 eV, against a gap of 3.36 eV in r²SCAN with spin–orbit coupling.", "The sums count the calculated bands' states within 1.2 eV of the band edges, with BoltzTraP2's limit on the Fermi function's argument (fd._FD_XMAX) set to 60. For the second set, our script finds the mean squared velocity at each energy in bins of 0.005 meV, on up to eight randomly shifted k-meshes.", "BoltzTraP2 interpolated the bands from 1,941 k-points that symmetry leaves distinct, and misses further points near the edges by about 1 meV. The crystal's lattice planes lie up to 13.2 Å apart, so each k-point near a band edge was put on a line of 16 across the zone, at right angles to those planes. As a check, the sums were repeated with lines of half as many, and with a Fourier series that is smoother from one line to the next, each time with other random shifts. That changes the given tables of Seebeck coefficients and conductivities by 5% or less, with a coefficient's size taken as at least 86 μV/K and at most 500.", "The values without an axis are for grains of all orientations side by side. In so low a symmetry the axes are the conductivity's principal ones, which are found anew at each doping and temperature. It can conduct under 5% as well along the second and along the third as it does at best, so the coefficient there is of little use.", "The highest power factor is sought among the dopings of 10¹⁷ to 10²¹ per cm³ that give the coefficient the carriers' own sign, and leave the Fermi level within 0.5 eV of the gap. At 600 and 900 K it is still rising at one of those limits.", "The remaining notes are on the crystal's structure and ground state.", "The crystal lies 19 meV per atom above another structure of this formula, one from the Materials Project in space group P-3."]}, "run_times": {"this_property": ["r²SCAN+SOC single point with band energies, 5 runs (21 atoms, 60 k-points): from 21 s (bands at 24 k-points) to 62 s (bands at 74 k-points) on 16 vCPUs, summing to 3.3 min.", "Gaussian-process model of a hybrid's correction to the bands, 3 runs: 2 to 3 s each on 4 vCPUs (AMD EPYC), summing to 7 s.", "HSE06+SOC single point with band energies, 5 runs (21 atoms, 36 k-points, bands at 6 k-points, light settings): 1.8 to 4.2 min each on 32 vCPUs (Intel Xeon), summing to 14 min.", "r²SCAN+SOC single point with band energies, 21 runs (21 atoms, 60 k-points): from 44 s (bands at 83 k-points) to 5.2 min (bands at 84 k-points) on 16 vCPUs (Intel Xeon), summing to 37 min.", "BoltzTraP2, band interpolation and Boltzmann transport, 3 runs (21 atoms, 23 bands): from 52 s (977 irreducible k-points) to 2.4 min (1,941 irreducible k-points) on 4 vCPUs (AMD EPYC), summing to 4.8 min.", "Together these used 19 vCPU-hours."]}}